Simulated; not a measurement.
{"formula": "Cu3PS4", "space_group": "Pmn2_1", "property": "relaxed structure and ground state", "method": {"name": "revPBE", "program": "dft", "in_general": "The crystal is relaxed with density functional theory in a plane-wave PAW code, using revPBE, a GGA functional, with spin. DFT starts from a learned potential's guess (PET-MAD or PET-OMat) where that lies near the starting structure, and from the starting structure too where the guess goes far. A few collinear magnetic orders are tried wherever a moment survives, and the relaxation keeps the starting symmetry unless such an order lowers it. All this is at 0 K, for perfectly ordered crystals, without zero-point energy, spin–orbit coupling, a Hubbard U or long-range dispersion forces."}, "values": {"volume_Å3_per_atom": 18.09, "density_g_per_cm3": 4.02, "formation_energy_eV_per_atom": -0.217, "band_gap_eV": 0.89, "least_direct_gap_eV": 0.91, "magnetic_order": "none"}, "structure": {"cell": {"a": 7.36, "b": 6.409, "c": 6.135}, "sites": [["Cu", "2a", 0, 0.1496, 0], ["Cu", "4b", 0.247, 0.3247, 0.4928], ["P", "2a", 0, 0.8254, 0.5026], ["S", "2a", 0, 0.1344, 0.622], ["S", "2a", 0, 0.8207, 0.1581], ["S", "4b", 0.2364, 0.6686, 0.6174]], "relaxed_in": "revPBE", "starting_structure": "a measured one from the Crystallography Open Database", "before_relaxation": {"space_group": "Pmn2_1", "cell": {"a": 7.282, "b": 6.339, "c": 6.075}, "sites": [["Cu", "2a", 0, 0.1475, 0], ["Cu", "4b", 0.2456, 0.3216, 0.489], ["P", "2a", 0, 0.8234, 0.5016], ["S", "2a", 0, 0.1281, 0.6193], ["S", "2a", 0, 0.8175, 0.1601], ["S", "4b", 0.233, 0.668, 0.6119]]}}, "measured": ["Measured at an unlisted temperature: a = 7.282 Å, b = 6.339 Å and c = 6.075 Å (Zeitschrift für Kristallographie 217, 51, 2002; COD 8104123). The relaxed volume is 3.2% larger. In the measured cell, the relaxed fractional coordinates put every atom within 0.04 Å of its measured place."], "notes_on_the_results": {"notes": ["Relaxed Cu₃PS₄: space group Pmn2_1, 16 atoms in the primitive cell, 18.09 Å³ per atom, 4.02 g/cm³", "Neighbours: Cu1 has 4 S (2 at 2.32 and 2 at 2.38 Å) [CuS₄ tetrahedron]. Cu2 has 4 S (1 at 2.31, 1 at 2.32 and 2 at 2.33 Å) [CuS₄ tetrahedron, angles 105 to 114°]. P has 4 S (2 at 2.11 and 2 at 2.13 Å). S1 has 1 P at 2.11 Å and 3 Cu (1 at 2.32 and 2 at 2.33 Å). S2 has 1 P at 2.11 Å and 3 Cu at 2.32 Å. S3 has 1 P at 2.13 Å and 3 Cu (1 at 2.31, 1 at 2.33 and 1 at 2.38 Å). The shortest Cu–Cu distance is 3.56 Å.", "Formation energy: −0.217 eV per atom, from fcc Cu (space group Fm-3m), black P (space group Cmce; measured enthalpies usually start from red P or else from white P, which lies higher) and orthorhombic S₈ (space group Fddd).", "Magnetism: no moments survive from a start with parallel spins.", "Band gap (revPBE): 0.89 eV, indirect, from the zone-boundary point k = (0, 0.5, 0) to Γ. The least direct gap is 0.91 eV, at Γ. Here k is in the reciprocal axes of the conventional cell."]}, "run_times": {"this_calculation": ["revPBE single point, 3 runs (16 atoms): from 39 s (36 k-points, spin-polarised) to 44 s (150 k-points) on 4 vCPUs (Intel Xeon), summing to 2.1 min.", "revPBE relaxation, 2 runs (16 atoms): 28 s (36 k-points, 6 steps) and 28 s (72 k-points, 2 steps) on 4 vCPUs (Intel Xeon).", "revPBE single point with band energies (16 atoms, 96 k-points, bands at 95 k-points): 18 s on 16 vCPUs (Intel Xeon).", "revPBE single point with band energies (16 atoms, 96 k-points, bands at 8 k-points): 28 s on 4 vCPUs (Intel Xeon).", "Together these used 19 vCPU-minutes."]}}